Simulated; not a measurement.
{"formula": "Ti6MnGa2", "space_group": "P-62m", "property": "orbital make-up of the electronic states", "method": {"name": "r²SCAN, with Löwdin's projections of the states", "program": "our DFT code", "known_error": "In our tests on 61 crystals, our DFT code and VASP agreed within 0.05 eV on a centre and 1 point on a share nine times in ten, but another choice of orbitals often changes a share by 10 to 60% of itself, and typically moves a centre by 0.1 eV, or by 0.3 for an early metal's d and 0.7 for a metal's p."}, "notes": ["Our DFT code projects the states on free atoms' orbitals, made orthogonal by Löwdin's method, and our own script averages over energy, so counts and shares are approximate.", "A shell's centre is the mean energy of the middle 80% of its filled states, over all its element's atoms, and its marks are the means around their 10% and 90% points. Its count includes its share of the bonds, so a formally empty shell has one too.", "Energies are from the Fermi level, and states are counted down to −12 eV, or −17 for Ti 3d, Ga 4s and Ga 4p. A shell may have gaps between its marks, so its centre is a mean and needn't be a level. Weight in a distant band can pull a mark far out, and the centre too.", "Densities of states are of both spins, and are converged to about 5%, except beside narrow peaks and in dips. Those at the Fermi level are averaged over about 0.1 eV, so beside a steep edge they take in its tail.", "The rest of the states lies in shells that aren't named, such as most elements' outer s, or in no orbital, as between the atoms. Most metals' empty p shells aren't projected on, so their neighbours' counts and shares take in part of that weight.", "The remaining notes are on the crystal's structure and ground state.", "r²SCAN can give a metal moments that are too large, or that the real one lacks, and can choose the wrong order."], "caution": "The crystal's structure or ground state is in some doubt; see the notes after the results.", "values": {"filled_shells": {"Ti 3d": {"electrons_per_atom": 2.9, "centre_eV": -1.32, "lower_mark_eV": -3.3, "upper_mark_eV": -0.2}, "Mn 3d": {"electrons_per_atom": 5.8, "centre_eV": -2.33, "lower_mark_eV": -3.1, "upper_mark_eV": -0.9}, "Ga 4s": {"electrons_per_atom": 1.2, "centre_eV": -6.51, "lower_mark_eV": -8.1, "upper_mark_eV": -3.1}, "Ga 4p": {"electrons_per_atom": 2.7, "centre_eV": -2.31, "lower_mark_eV": -5.1, "upper_mark_eV": -0.8}}, "states_at_the_fermi_level_per_eV_per_atom": 0.92, "mean_states_per_eV_per_atom_in_ranges_from_the_fermi_level": {"−1.5 to 0 eV": 1.16, "−0.3 to 0 eV": 1.07, "0 to 0.3 eV": 0.8, "0 to 1.5 eV": 0.98}, "shares_at_the_fermi_level_percent": {"Ti 3d": 76, "Ga 4p": 7, "Mn 3d": 7, "the rest": 10}, "states_at_the_fermi_level_per_eV_per_atom_of_its_element": {"Ti 3d": 1.05, "Mn 3d": 0.54, "Ga 4s": 0.016, "Ga 4p": 0.29}}, "structure": {"cell": {"a": 7.347, "c": 3.118}, "sites": [["Ti", "3f", 0.3821, 0, 0], ["Ti", "3g", 0.7389, 0, 0.5], ["Mn", "1a", 0, 0, 0], ["Ga", "2d", "1/3", "2/3", 0.5]], "relaxed_in": "r²SCAN", "starting_structure": "a calculated one from the Alexandria database"}, "ground_state": {"method": "r²SCAN", "program": "our DFT code", "energy_above_hull_meV_per_atom": 47, "magnetic_order": "antiferromagnetic"}, "notes_on_the_results": {"notes": ["Within 1.5 eV of the Fermi level the density of states, per eV and atom and averaged over about 0.1 eV, is highest (1.48) at −1.10 eV. It stays above half of that from −1.88 to +0.13 eV, which reaches beyond those 1.5 eV. Within 1.5 eV of the Fermi level it is lowest (0.73) at +0.15 eV.", "The remaining notes are on the crystal's structure and ground state.", "In its magnetic order, a distortion shifts atoms by up to 0.01 Å, which is averaged out in the structure that is given."]}, "run_times": {"this_property": ["Our DFT code, r²SCAN single point with density of states (18 atoms, 7×7×7 k-mesh, 12×12×12 k-mesh for the density of states, spin-polarised): 2.8 min on 16 vCPUs (AMD EPYC)."]}}